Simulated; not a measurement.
{"formula": "Rb2CuPdF6", "space_group": "I4/mmm", "property": "electric field gradients and quadrupole couplings", "method": {"name": "r²SCAN+U (U = 3 eV on Cu)", "program": "dft", "known_error": "In our tests on 74 crystals, none a known magnet or with a U, 83 quadrupole couplings lay typically 10% from the measured ones, but small ones can be far off, and in four salts with nearly degenerate d orbitals Fe's Mössbauer splittings were mostly 1.6 to 3 times too large."}, "notes": ["The gradients are for atoms at rest. Vzz is the tensor's principal value of largest size. A coupling is the size of eQVzz/h, for the isotope's tabulated quadrupole moment Q (Stone, IAEA, INDC(NDS)-0833, 2021). A site's number counts its element's sites in the structure's order.", "The gradients are those of the magnetic state, whose order, uneven filling of the orbitals or slight distortion can give a site a gradient or an asymmetry that the structure's symmetry forbids. Where it makes a site's atoms differ, the largest is given. An NQR line leaves out the hyperfine field of that order, which would split it.", "The remaining notes are on the crystal's structure and ground state.", "r²SCAN+U can choose the wrong magnetic order, or give one to a crystal that really has none.", "Where Cu is beyond divalent, the gap and the moments can be false: r²SCAN with a U gave both to LaCuO₃, whose films are paramagnetic metals (Wang et al., arXiv:2504.07369, 2025).", "With a U, an order of the d orbitals can distort a crystal far more than it really does."], "caution": "The crystal's structure or ground state is in some doubt; see the notes after the results.", "structure": {"cell": {"a": 5.82, "c": 8.801}, "sites": [["Rb", "4d", 0, 0.5, 0.25], ["Cu", "2a", 0, 0, 0], ["Pd", "2b", 0, 0, 0.5], ["F", "4e", 0, 0, 0.2575], ["F", "8h", 0.2347, 0.2347, 0]], "relaxed_in": "r²SCAN+U (U = 3 eV on Cu)", "starting_structure": "a calculated one from the Materials Project"}, "values": {"sites": {"Rb": {"Vzz_1e21_V_per_m2": 1.11, "asymmetry": 0.0, "isotope": "87Rb", "quadrupole_coupling_size_MHz": 3.58, "highest_NQR_line_MHz": 1.79}, "Cu": {"Vzz_1e21_V_per_m2": -22.9, "asymmetry": 0.0, "Vzz_axis": "along c", "isotope": "63Cu", "quadrupole_coupling_size_MHz": 122, "highest_NQR_line_MHz": 61.0}, "Pd": {"Vzz_1e21_V_per_m2": null}, "F1": {"Vzz_1e21_V_per_m2": 11.1, "asymmetry": 0.0}, "F2": {"Vzz_1e21_V_per_m2": 14.5, "asymmetry": 0.04}}}, "ground_state": {"method": "r²SCAN+U", "program": "dft", "energy_above_hull_meV_per_atom": 13, "magnetic_order": "antiferromagnetic"}, "notes_on_the_results": {"notes": ["In 10²¹ V/m², Vzz comes out as −7.54 (asymmetry 0.00) at Pd. That isn't given as a value, since it's what is left of large parts that cancel, on which our codes have disagreed.", "By Löwdin's projections, Cu's d orbitals hold 9.19 electrons, and dxy + dx²−y² − (dxz + dyz)/2 − dz² is −0.73, with z along the axis of Vzz. These counts move charge from anions to cations, so they compare only between sites with like neighbours, and to about 0.03 electron. A positive imbalance makes Vzz more positive, but uneven p orbitals, which aren't counted, often outweigh it.", "The remaining notes are on the crystal's structure and ground state.", "The crystal's relaxation began in space group Fm-3m with 10 atoms in the primitive cell, and didn't keep that symmetry.", "The electrons with a U may settle in several states, and this is the lowest that a search found in this cell.", "The crystal has moments on Pd, which has no U, and in our tests on such compounds the gap in r²SCAN+U was typically a third of HSE06's."]}, "run_times": {"this_property": ["r²SCAN+U single point with electric field gradients (20 atoms, 150 k-points, spin-polarised): 30 s on 16 vCPUs (Intel Xeon).", "r²SCAN+U single point (20 atoms, 150 k-points, spin-polarised): 33 s on 16 vCPUs (Intel Xeon).", "Together these used 17 vCPU-minutes."]}}